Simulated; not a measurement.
{"title": "HBr splitting its H–Br bond, from starts over Ir and O, on Ir(111), with a quarter layer of O in fcc hollows (2×2)", "sort": "an etchant's dissociation", "process": "chemical etching, by neutral molecules or atoms in a vacuum, with no ions, light or solvent", "equation": "the surface + HBr(g) → Br (on 1 Ir) + H (on 1 O)", "notation": "A star marks an atom that is bound to the rest of the solid, a dot a dangling bond, and (g) one molecule or atom in the gas.", "surface": "Ir(111), with a quarter layer of O in fcc hollows (2×2).", "molecules": ["HBr, hydrogen bromide"], "series": [{"series": "A molecule parts over two of the surface's atoms (the proton's relay: none; the surface: Ir(111), with a quarter layer of O in fcc hollows (2×2); the atoms to which its halves are drawn: Ir and O)", "what_changes": "the etchant", "here": "HBr"}, {"series": "A molecule parts over two of the surface's atoms (the etchant: HBr; the proton's relay: none; the atoms to which its halves are drawn: a cation and O)", "what_changes": "the surface and its site", "here": "Ir(111), with a quarter layer of O in fcc hollows (2×2); Ir and O"}], "method": {"slab": "The slab was cut from the bulk crystal, with 4 atomic layers. The lowest 2 are held at the bulk's places. For this record DFT relaxed all but the 32 held atoms of the slab's 68 (Ir₆₄O₄), in a periodic cell of 10.84 by 10.84 Å at 120° (1.02 nm²) that is 22.5 Å high.", "dft": "Plane-wave PAW DFT, with a cutoff of 570 eV (around which the plane waves fade out), a 3×3 mesh of k-points shifted from Γ by 0.5 and 0.5 of a step, Gaussian smearing of 0.2 eV and a dipole correction. Each gas is one molecule in a box, at the same cutoff. Structures were converged on r²SCAN+rVV10's own forces, to 0.03 eV/Å unless a doubt says otherwise, by our optimiser, in which a learned potential only chooses the next point. Each energy is then a single point with a search for lower electronic states, magnetic ones included. The values in rev-vdW-DF2 and RPBE are such single points on r²SCAN+rVV10's structures, and not those methods' own minima or saddles. RPBE has no dispersion term, so can put a state that dispersion binds, as it does a large adsorbed molecule, far too high.", "search": "Paths were searched with the potential PET-MAD (PET-MAD-S 1.6, learned from r²SCAN without spin), with D3(BJ) added. From 4 choices of reacting atoms it relaxed 80 poses with the bonds half made, tried to climb from 16 of them to saddles, and drove the bonds from 10 other starts, and found 10 paths, repeats included. The choices were of these sorts: over two bonded atoms; over two atoms that aren't bonded. 2 of the lowest paths were then tried in DFT. The record gives one that runs downhill from the gas if there is one, and otherwise the lowest, preferring those without side reactions. A lower path, or another reaction altogether, may exist. Any barrier between the gas and the path's start wasn't searched for in DFT. Beside those counts, a second search from 32 new starts, with another learned potential, offered DFT two further paths.", "zero_point_terms": "They are harmonic, from the vibrations of 7 atoms at and around the reacting bonds, with all the others held.", "warnings": "The optimiser's points go through the program's interface for dynamics, which can warn of a trajectory's energy whenever the search jumps to an unrelated structure. A real change of electronic state at a given structure shows against its single point, and is then listed as a doubt."}, "known_errors": ["This sort of step hasn't been checked against measurements. Where 17 saddles from the same search were set against experiments, mostly for small molecules on silicon and metals, r²SCAN+rVV10's energy from the gas was off by 0.38 eV on average (70% of their mean size), and too low in 16. In a related check of 14 measured bonds of H, O, Cl and I atoms to metals, r²SCAN+rVV10 overbound by a mean 12% (28% in the four with a halogen), where RPBE erred by 5%.", "In a random 44 steps with a whole barrier, a harder search from another seed moved that by a mean 0.04 eV (3%), and lowered no highest saddle by over 0.05 eV, but in two it found only a barrier 0.3 or 0.5 eV (5 or 48%) higher. Of eight with a partial or stray path, it lowered one by 1.05 eV (75% of those barriers' mean). Of 11 with no barrier, it gave a saddle in one. ", "Energies are electronic ones, extrapolated to no smearing, with no zero-point, thermal or entropy terms and no spin–orbit coupling. They hold for this slab and coverage, and the slab's size wasn't varied for this case."], "reacting_bonds": {"mechanism_searched": "The molecule's Br is drawn towards Ir, but may end elsewhere. Its H is drawn towards O, but may end elsewhere.", "site_and_mechanism": "over two atoms that aren't bonded", "bonds_to_break": ["Br69–H70"], "pairs_that_the_search_drew_together": ["Ir54–Br69", "O66–H70"]}, "outcome": "No barrier was found along this path. DFT followed it downhill to the reacted state. It starts 0.76 eV below the reactants apart, with the gas's nearest atom 1.8 Å from one of the surface's. That took a rough scan of the bonds' lengths out of a shallow minimum, which rose by no more than 0.01 eV.", "values": [{"quantity": "barrier from the path's start to its end", "definition": "No saddle was found, in r²SCAN+rVV10. The other methods didn't test that.", "eV": {"r²SCAN+rVV10": 0.0}}, {"quantity": "adsorption energy", "definition": "The energy of the path's start less that of the reactants apart. It's negative where the gas binds, before it reacts. Only places near the reacting sites were searched.", "eV": {"r²SCAN+rVV10": -0.76, "rev-vdW-DF2": -0.63, "RPBE": 0.01}, "agreement": "The slab's 2 methods with dispersion agree on the sign, and span 0.13 eV, or 17% of r²SCAN+rVV10's value.", "zero_point_term_to_add_eV": {"r²SCAN+rVV10": 0.03}}, {"quantity": "reaction energy", "definition": "The energy of the path's end less that of the reactants apart. It's negative where the step releases energy. The product is the minimum in which this path ends, and may not be the lowest.", "eV": {"r²SCAN+rVV10": -1.45, "rev-vdW-DF2": -1.29, "RPBE": -0.69}, "agreement": "The slab's 2 methods with dispersion agree on the sign, and span 0.16 eV, or 11% of r²SCAN+rVV10's value. RPBE, without dispersion, has the same sign as r²SCAN+rVV10.", "zero_point_term_to_add_eV": {"r²SCAN+rVV10": 0.14}}], "states": {"about": "All of these are r²SCAN+rVV10's, unless a key names another method. An atom's number is its place in the cell, and a bonded neighbour is any atom within about 1.3 times the sum of the covalent radii, which at a saddle can be a mere contact. Energies count from the surface before the step, with any arriving gas far away. Stiff vibrations are the harmonic ones above 1300 cm⁻¹, of the atoms around the reacting bonds alone. Where a molecule has no bound empty level, its LUMO is a state of its box. A d band's centre is taken from 10 eV below the Fermi level to 5 eV above. The dipole is the whole cell's, and is positive where its positive end is on top.", "in_order": [{"state": "the surface before the step", "is": "a minimum", "bonded_neighbours_Å": {"Ir54": "9 Ir at 2.68 to 2.71", "O66": "Ir55 2.02, Ir50 2.02, Ir51 2.03"}, "bader_charges_e": {"Ir54": -0.06, "O66": -0.84}, "work_function_eV": 5.76, "d_band_centres_from_the_fermi_level_eV": {"Ir54": -2.35}, "dipole_e_Å": -0.08}, {"state": "the arriving gas", "is": "a molecule of HBr", "lengths_Å": {"Br69–H70": 1.42}, "stiff_vibrations_per_cm": [2637], "bonded_neighbours_Å": {"Br69": "H70 1.42", "H70": "Br69 1.42"}, "bader_charges_e": {"Br69": -0.13, "H70": 0.13}, "homo_lumo_gap_eV": {"r²SCAN+rVV10": 6.8}}, {"state": "the path's start", "is": "a minimum", "energy_eV": -0.76, "lengths_Å": {"Br69–H70": 1.47, "Ir54–Br69": 2.61, "O66–H70": 1.84}, "stiff_vibrations_per_cm": [2110], "bonded_neighbours_Å": {"Ir54": "Br69 2.61, 9 Ir at 2.72 to 2.73", "O66": "Ir55 2.05, Ir50 2.05, Ir51 2.08", "Br69": "H70 1.47, Ir54 2.61", "H70": "Br69 1.47"}, "bader_charges_e": {"Ir54": 0.0, "O66": -0.9, "Br69": -0.07, "H70": 0.26, "sum over the atoms from the gas": 0.19}, "work_function_eV": 5.25, "dipole_e_Å": 0.21}, {"state": "the path's end", "is": "a minimum", "energy_eV": -1.45, "lengths_Å": {"Br69–H70": 2.18, "Ir54–Br69": 2.48, "O66–H70": 0.99}, "stiff_vibrations_per_cm": [3229], "bonded_neighbours_Å": {"Ir54": "Br69 2.48, 9 Ir at 2.71 to 2.74", "O66": "H70 0.99, Ir50 2.13, Ir55 2.13", "Br69": "Ir54 2.48", "H70": "O66 0.99"}, "bader_charges_e": {"Ir54": 0.06, "O66": -1.03, "Br69": -0.33, "H70": 0.59, "sum over the atoms from the gas": 0.26}, "work_function_eV": 5.79, "dipole_e_Å": -0.09, "other_bonds_since_the_reactants": "Ir51–O66 parted"}]}, "structures": {"about": "Positions in Å of the reacting groups and the atoms that hold them, with the vacuum along +z. The minima and saddles are r²SCAN+rVV10's. The slab is periodic in its plane, so two bonded atoms may be printed a cell apart.", "the path's start": "Ir50 4.05 -0.85 12.61; Ir51 2.67 1.59 12.63; Ir54 6.77 -0.78 12.63; Ir55 5.47 1.61 12.61; O66 4.11 0.76 13.89; Br69 6.57 -0.67 15.23; H70 5.31 0.06 15.10", "the path's end": "Ir50 4.07 -0.79 12.60; Ir51 2.64 1.61 12.52; Ir54 6.80 -0.79 12.63; Ir55 5.43 1.56 12.60; O66 4.38 0.60 14.18; Br69 6.91 -0.86 15.10; H70 5.05 0.22 14.80"}, "run_times": ["search for the step's paths with the learned potential PET-MAD and D3(BJ) (70 atoms): 338 s on 16 vCPUs (Intel Xeon).", "starts for a second search with the learned potential PET-MAD and D3(BJ) (70 atoms): 184 s on 8 vCPUs (Intel Xeon).", "searches for saddles and their ends with a learned potential, and not DFT (70 atoms): 9 s on one shared H100.", "single points on a second search's paths with the learned potential PET-MAD and D3(BJ) (70 atoms): 64 s on 4 vCPUs (AMD EPYC).", "r²SCAN+rVV10 relaxation, with the learned potential PET-MAD choosing the steps (68 atoms): 257 s on 16 vCPUs (Intel Xeon).", "r²SCAN+rVV10 single point, with a search for lower electronic states, 3 runs (68 to 70 atoms): 690 to 935 s each on 16 vCPUs (AMD EPYC).", "r²SCAN+rVV10 relaxation of a molecule in the DFT code, with the learned potential PET-MAD choosing the steps (2 atoms): 16 s on 8 vCPUs (AMD EPYC).", "r²SCAN+rVV10 single point of a molecule in the DFT code, with a search for lower electronic states (2 atoms): 19 s on 8 vCPUs (AMD EPYC).", "r²SCAN+rVV10 search for saddles and their ends in the DFT code, with the learned potential PET-MAD choosing the steps (70 atoms): 2,026 s on 16 vCPUs (AMD EPYC).", "rev-vdW-DF2 single point of a molecule in the DFT code, with a search for lower electronic states (2 atoms): 18 s on 8 vCPUs (AMD EPYC).", "RPBE single point of a molecule in the DFT code, with a search for lower electronic states (2 atoms): 8 s on 8 vCPUs (AMD EPYC).", "rev-vdW-DF2 single point, with a search for lower electronic states (68 atoms): 365 s on 16 vCPUs (Intel Xeon).", "RPBE single point, with a search for lower electronic states (68 atoms): 354 s on 16 vCPUs (AMD EPYC).", "rev-vdW-DF2 single points on 2 structures in the DFT code, with a search for lower electronic states (70 atoms): 840 s on 16 vCPUs (Intel Xeon).", "RPBE single points on 2 structures in the DFT code, with a search for lower electronic states (70 atoms): 516 s on 16 vCPUs (AMD EPYC).", "r²SCAN+rVV10 force constants by finite differences in the DFT code, 3 runs (68 to 70 atoms): 893 to 1,421 s each on 16 vCPUs (AMD EPYC).", "r²SCAN+rVV10 force constants by finite differences in the DFT code (2 atoms): 28 s on 8 vCPUs (AMD EPYC)."]}